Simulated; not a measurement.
{"formula": "BiIn2CrO6", "space_group": "R3", "property": "Bader charges", "method": {"name": "r²SCAN+U (U = 1 eV on Cr), with Bader's analysis of the density", "program": "our DFT code", "known_error": "In our tests on over 100 crystals, our DFT code's and VASP's mean charges of an element differed by 0.01 e in the median, and by about 0.3 e at most, in perchlorates, where our DFT code's match a calculation with all the electrons."}, "notes": ["A Bader charge is not an oxidation state: in a salt it's usually smaller, and in an alloy it also counts how the atoms share the space.", "Our own script averages the atoms' charges, and gives any maximum of the density on a bond between two like atoms of a non-metal or metalloid to those atoms.", "The values leave out spin–orbit coupling.", "The remaining notes are on the crystal's structure and ground state.", "In our tests on oxides, the gap in r²SCAN with a U missed measured ones by 0.5 eV on average, and was about as often too wide as too narrow.", "With spin–orbit coupling a gap in r²SCAN+U is usually too narrow, so it needn't be nearer the real one than the gap without.", "r²SCAN+U can choose the wrong magnetic order, or give one to a crystal that really has none."], "values": {"mean_charges_e": {"Bi": 1.93, "In": 1.93, "Cr": 1.88, "O": -1.28}, "mean_basin_volumes_Å3": {"Bi": 17.4, "In": 12.1, "Cr": 8.3, "O": 13.1}}, "structure": {"cell": {"a": 5.516, "c": 14.617}, "sites": [["Bi", "3a", 0, 0, 0], ["In", "3a", 0, 0, 0.2158], ["In", "3a", 0, 0, 0.7292], ["Cr", "3a", 0, 0, 0.521], ["O", "9b", 0.0059, 0.6487, 0.7874], ["O", "9b", 0.0732, 0.3792, 0.278]], "relaxed_in": "r²SCAN+U (U = 1 eV on Cr)", "starting_structure": "a calculated one from the Alexandria database"}, "ground_state": {"method": "r²SCAN+U", "program": "our DFT code", "energy_above_hull_meV_per_atom": 98, "magnetic_order": "antiferromagnetic"}, "run_times": {"this_property": ["Our DFT code, r²SCAN+U single point with Bader charges (20 atoms, 196 k-points, spin-polarised): 41 s on 16 vCPUs (AMD EPYC)."]}}